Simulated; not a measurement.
{"formula": "CaSi2", "space_group": "P4_332", "property": "plasma frequency and Fermi velocity", "method": {"name": "r²SCAN", "program": "The DFT code and BoltzTraP2 26.3.1", "known_error": "In our tests on 28 metals, its plasma frequencies missed the measured ones by 13% in the median and were mostly too high, most of all in the magnets Fe and FeSn, at 1.7 and 2.6 times the measured."}, "notes": ["BoltzTraP2 interpolated the bands from 4048 irreducible k-points. The sums over the Fermi surface are at 300 K, without spin–orbit coupling. The plasma frequency is Drude's, unscreened. All electrons are taken to have one mean free path λ, which isn't calculated. Correlations that make electrons heavier are left out."], "structure": {"cell": {"a": 6.358}, "sites": [["Ca", "4a", 0.125, 0.125, 0.125], ["Si", "8c", 0.4277, 0.4277, 0.4277]], "relaxed_in": "r²SCAN", "starting_structure": "a calculated one from the Alexandria database"}, "values": {"plasma_frequency_eV": 1.73, "rms_fermi_velocity_1e5_m_per_s": 2.95, "resistivity_times_mean_free_path_1e-16_ohm_m2": 56.4}, "ground_state": {"method": "r²SCAN", "program": "dft", "energy_above_hull_meV_per_atom": 51, "magnetic_order": "none"}, "notes_on_the_results": {"notes": ["On their own k-mesh, these sums have 0.28 states per eV and atom at the Fermi level.", "The remaining notes are on the crystal's structure and ground state.", "The crystal lies 51 meV per atom above another structure of this formula, one from the Materials Project in space group R-3m."]}, "run_times": {"this_property": ["r²SCAN single point with band energies, 2 runs (12 atoms, 256 k-points): 17 s (bands at 28 k-points) and 21 s (bands at 44 k-points) on 4 vCPUs (Intel Xeon).", "r²SCAN single point with band energies, 12 runs (12 atoms, 256 k-points): from 6 s (bands at 110 k-points) to 75 s (bands at 2,024 k-points) on 16 vCPUs, summing to 4.8 min.", "BoltzTraP2, band interpolation and Boltzmann transport, 6 runs (12 atoms): from 2 s (4 bands, 28 irreducible k-points) to 29 s (5 bands, 1,496 irreducible k-points) on 4 vCPUs (AMD EPYC), summing to 47 s.", "BoltzTraP2, band interpolation and Boltzmann transport (12 atoms, 5 bands, 4,048 irreducible k-points): 2.7 min on 32 vCPUs (AMD EPYC).", "Together these used 2.8 vCPU-hours."]}}